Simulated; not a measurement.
{"formula": "Zn3P2", "space_group": "P4_2/nmc", "property": "the band gap in LAK, TASK, mTASK or HLE17, semilocal stand-ins for a hybrid", "method": {"name": "a meta-GGA made for gaps, starting from the crystal as relaxed in r²SCAN", "program": "VASP 6.6.1", "settings": {"functional": "TASK"}, "run_in": "TASK", "in_general": "Each meta-GGA is self-consistent on the ground state's structure and magnetic order, without spin–orbit coupling. Against measured gaps, our mean signed errors for s–p semiconductors and for insulators over 4.5 eV were: TASK +0.1 and −0.5 eV, mTASK +0.4 and +0.5, LAK −0.2 and −2.4, HLE17 −0.3 and −1.7, and r²SCAN −0.6 and −2.5. All were low for oxides with empty d shells, and TASK averaged −0.7 in oxides and fluorides. VASP gives the levels, and our own scripts find the band edges. Any check in GPAW calls Libxc through a wrapper of our own for LAK and HLE17, and makes some of its PAW files afresh."}, "values": {"band_gap_in_TASK_in_eV": 1.11, "excess_of_the_least_direct_gap_over_the_band_gap_in_TASK_in_eV": 0}, "structure": {"origin_choice": 2, "cell": {"a": 8.03, "c": 11.336}, "sites": [["Zn", "8g", 0.25, 0.0335, 0.1354], ["Zn", "8g", 0.25, 0.5029, 0.3972], ["Zn", "8g", 0.25, 0.5336, 0.8568], ["P", "4c", 0.75, 0.25, 0.0029], ["P", "4d", 0.25, 0.25, 0.4957], ["P", "8f", 0.0038, 0.9962, 0.25]], "relaxed_in": "r²SCAN", "starting_structure": "a measured one from the Crystallography Open Database"}, "notes_on_the_results": {"notes": ["Band gap in TASK, by VASP, on the structure that r²SCAN gave: 1.11 eV, direct, at Γ.", "Band gap in r²SCAN itself, by our DFT code in the ground state: 0.68 eV, direct, at Γ."]}, "run_times": {"this_calculation": ["VASP, TASK ground state and band-edge search (40 atoms, 36 k-points): 34 min on 16 vCPUs (Intel Xeon)."]}}